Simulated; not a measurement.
{"formula": "Y2FeIr3P4", "space_group": "P-4m2", "property": "Mössbauer parameters", "of": {"nucleus": "193Ir"}, "method": {"name": "r²SCAN", "program": "dft", "known_error": "These runs use the DFT code's usual PAW data, as the ground state did."}, "notes": ["The hyperfine field rests on the calculated magnetic order, leaves out its orbital and dipolar parts, which can be as large, and isn't given as a value. It has hardly been tested at this nucleus, and may be several times off.", "Spin–orbit coupling is left out, which can move the gradients at and beside Ir. In our tests it moved some heavy elements' by next to nothing, and Bi's in Bi₂Se₃ by over half.", "The gradients are those of the magnetic state, whose order, uneven filling of the orbitals or slight distortion can give a site a gradient or an asymmetry that the structure's symmetry forbids.", "The remaining notes are on the crystal's structure and ground state.", "r²SCAN puts the magnetic metals Cr, Fe and Co too low in energy beside many of their compounds, so one that has been made can seem unstable, most of all where that element is among its competing phases.", "r²SCAN can give a metal moments that are too large, or that the real one lacks, and can choose the wrong order."], "caution": "Some of these results are doubtful; see the notes after them.", "values": {"sites": {"Ir1": {"isomer_shift_mm_per_s": -0.41, "quadrupole_splitting_mm_per_s": -0.22, "Vzz_1e21_V_per_m2": -1.43, "asymmetry": 0, "Vzz_axis": "along c", "contact_hyperfine_field_T": null}, "Ir2": {"isomer_shift_mm_per_s": 0.82, "quadrupole_splitting_mm_per_s": 0.91, "Vzz_1e21_V_per_m2": 5.38, "asymmetry": 0.76, "Vzz_axis": "at right angles to c", "contact_hyperfine_field_T": null}}, "mean_isomer_shift_mm_per_s": 0.41}, "structure": {"cell": {"a": 4.145, "c": 9.298}, "sites": [["Y", "2g", 0, 0.5, 0.259], ["Fe", "1a", 0, 0, 0], ["Ir", "1b", 0.5, 0.5, 0], ["Ir", "2g", 0, 0.5, 0.6147], ["P", "1c", 0.5, 0.5, 0.5], ["P", "1d", 0, 0, 0.5], ["P", "2g", 0, 0.5, 0.8706]], "relaxed_in": "r²SCAN", "starting_structure": "a calculated one from the Alexandria database"}, "ground_state": {"method": "r²SCAN", "program": "dft", "energy_above_hull_meV_per_atom": 83, "magnetic_order": "antiferromagnetic"}, "notes_on_the_results": {"notes": ["The parameters are for atoms at rest. Velocities are for the γ ray of 73 keV. The splitting has the sign of eQVzz, for the ground level's tabulated quadrupole moment Q of +751 mb (Stone, IAEA, INDC(NDS)-0833, 2021). A site's number counts its element's sites in the structure's order.", "At Ir1, a coarser mesh of k-points changes the quadrupole splitting by 0.03 mm/s.", "At Ir1 the calculation gives a contact hyperfine field of zero.", "At Ir2, a coarser mesh of k-points changes the quadrupole splitting by 0.11 mm/s.", "At Ir2 the calculation gives a contact hyperfine field of zero.", "By Löwdin's projections in the DFT code, Ir1's d orbitals hold 8.16 electrons, and dxy + dx²−y² − (dxz + dyz)/2 − dz² is −0.15, with z along the axis of Vzz; Ir2's d orbitals hold 8.06 electrons, and dxy + dx²−y² − (dxz + dyz)/2 − dz² is +0.07, with z along the axis of Vzz. These counts move charge from anions to cations, so they compare only between sites with like neighbours, and to about 0.03 electron. A positive imbalance makes Vzz more positive, but uneven p orbitals, which aren't counted, often outweigh it.", "The isomer shift is against Ir metal, from the density at the nucleus by a straight line that is fitted to the measured shifts of 7 sites. So few sites make the known error itself unsure, and five of them are complex ions, which we calculated in salts of our own choice."]}, "run_times": {"this_property": ["r²SCAN single point with electric field gradients (20 atoms, 576 k-points, spin-polarised): 3.2 min on 16 vCPUs (Intel Xeon).", "r²SCAN single point with electric field gradients on a coarser k-mesh as a check (20 atoms, 288 k-points, spin-polarised): 2.8 min on 4 vCPUs (Intel Xeon).", "r²SCAN single point (20 atoms, 288 k-points, spin-polarised): 83 s on 16 vCPUs (AMD EPYC).", "Together these used 85 vCPU-minutes."]}}